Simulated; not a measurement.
{"formula": "Co(H2PO4)2·2H2O", "space_group": "P2_1/c", "property": "magnetic ground state among collinear orders", "method": {"name": "r²SCAN+U+rVV10 (U = 2.3 eV on Co)", "program": "dft", "known_error": "On oxides and halides with a U in our tests, it told rightly whether a magnet has a net moment or is an antiferromagnet in 158 of 184, missed measured ordered moments by 0.3 μB on average, and gave an order to 10 of 11 that really have none. Its competing phases and elements may have used one too. Put on one zero, their energies agreed within 0.13 meV per atom in nine of ten, but about one magnetic run in fifty ended in another state."}, "notes": ["The moments are spins alone, and a site's is that within a sphere whose radius is about 0.4 of its atom's shortest bond.", "In our tests on oxides, the gap in r²SCAN with a U missed measured ones by 0.5 eV on average, and was about as often too wide as too narrow."], "caution": "Some of these results are doubtful; see the notes after them.", "structure": {"cell": {"a": 5.24, "b": 9.897, "c": 8.603, "beta": 124.45}, "sites": [["Co", "2a", 0, 0, 0], ["H", "4e", 0.1268, 0.2224, 0.5105], ["H", "4e", 0.4548, 0.6106, 0.0984], ["H", "4e", 0.4062, 0.5775, 0.3368], ["H", "4e", 0.4155, 0.0461, 0.7295], ["P", "4e", 0.0907, 0.7152, 0.8375], ["O", "4e", 0.0264, 0.1689, 0.8597], ["O", "4e", 0.1323, 0.6329, 0.3655], ["O", "4e", 0.1458, 0.1669, 0.616], ["O", "4e", 0.4049, 0.6406, 0.9735], ["O", "4e", 0.4709, 0.0379, 0.2075]], "relaxed_in": "r²SCAN+U+rVV10 (U = 2.3 eV on Co)", "starting_structure": "a measured one from the Crystallography Open Database"}, "values": {"magnetic_order": "antiferromagnetic", "kind_of_order_is_decided_in_this_method": true, "net_moment_μB_per_formula_unit": 0.0, "site_moments_μB": {"Co": [2.66, -2.66]}, "list_of_orders": [{"order": "spins opposed in all of the Co–Co pairs at 5.24 Å, all at 6.56 Å and all at 7.10 Å", "energy_meV_per_magnetic_atom": -2.1}, {"order": "the ground state's order (spins opposed in none of the Co–Co pairs at 5.24 Å, all at 6.56 Å and none at 7.10 Å)", "energy_meV_per_magnetic_atom": -2.0}, {"order": "spins opposed in all of the Co–Co pairs at 5.24 Å, half at 6.56 Å and all at 7.10 Å", "energy_meV_per_magnetic_atom": -1.1}, {"order": "spins opposed in all of the Co–Co pairs at 5.24 Å, half at 6.56 Å and none at 7.10 Å", "energy_meV_per_magnetic_atom": -1.1}, {"order": "parallel spins", "energy_meV_per_magnetic_atom": 0}]}, "ground_state": {"method": "r²SCAN+U+rVV10", "program": "dft", "energy_above_hull_meV_per_atom": 0}, "notes_on_the_results": {"notes": ["By their coarse meshes of k-points, the list's energies can be several meV off.", "Spins are parallel out to 5.24 Å, and opposed in all of the Co–Co pairs at 6.56 Å and in all at 6.70 Å. The spins form alternating (010) layers, 4.9 Å apart.", "This is the lowest state found from nine collinear starts. The list's distances and energies, per Co, are from rougher runs with fewer k-points, on the structure relaxed from parallel spins. With the full k-points, and relaxed only where that promised a gain, this state lies 2.0 meV per Co below parallel spins. Relaxing this order promised next to no gain, so its structure is the one to which the parallel start relaxed. The order that is lowest in the list has no final run to set against this one, so the pattern of the opposed spins is in doubt. The list leaves out further states, from −1.0 up.", "The electrons with a U may settle in several states, and this is the lowest that a search found in this cell."]}}